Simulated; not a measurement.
{"formula": "LaNiRhGaP", "space_group": "P4/nmm", "property": "plasma frequency and Fermi velocity", "method": {"name": "r²SCAN", "program": "The DFT code and BoltzTraP2 26.3.1", "known_error": "In our tests on 28 metals, its plasma frequencies missed the measured ones by 13% in the median and were mostly too high, most of all in the magnets Fe and FeSn, at 1.7 and 2.6 times the measured."}, "notes": ["BoltzTraP2 interpolated the bands from 1989 irreducible k-points. The sums over the Fermi surface are at 300 K, without spin–orbit coupling. The plasma frequency is Drude's, unscreened. All electrons are taken to have one mean free path λ, which isn't calculated. Correlations that make electrons heavier are left out."], "values": {"plasma_frequency_eV": 3.72, "rms_fermi_velocity_1e5_m_per_s": 3.93, "resistivity_times_mean_free_path_1e-16_ohm_m2": 15.2, "lowest_plasma_frequency_eV": 3.08, "highest_plasma_frequency_eV": 4.0, "resistivity_times_mean_free_path_along_best_axis_1e-16_ohm_m2": 13.0, "resistivity_times_mean_free_path_along_worst_axis_1e-16_ohm_m2": 22.8}, "structure": {"origin_choice": 2, "cell": {"a": 4.086, "c": 10.003}, "sites": [["La", "2c", 0.25, 0.25, 0.2519], ["Ni", "2c", 0.25, 0.25, 0.6417], ["Rh", "2a", 0.75, 0.25, 0], ["Ga", "2b", 0.75, 0.25, 0.5], ["P", "2c", 0.25, 0.25, 0.8632]], "relaxed_in": "r²SCAN", "starting_structure": "a calculated one from the Open Quantum Materials Database"}, "ground_state": {"method": "r²SCAN", "program": "dft", "energy_above_hull_meV_per_atom": 69, "magnetic_order": "none"}, "notes_on_the_results": {"notes": ["The plasma frequency is 4.00 eV in the ab plane and 3.08 along c, with a root mean square of 3.72. On their own k-mesh, these sums have 0.57 states per eV and atom at the Fermi level.", "The resistivity times λ is 13.0 × 10⁻¹⁶ Ω m² in the ab plane and 22.8 along c, with a harmonic mean of 15.2."]}, "run_times": {"this_property": ["r²SCAN single point with band energies (10 atoms, 256 k-points, bands at 56 k-points): 15 s on 4 vCPUs (AMD EPYC).", "r²SCAN single point with band energies, 9 runs (10 atoms, 256 k-points): from 11 s (bands at 135 k-points) to 33 s (bands at 994 k-points) on 16 vCPUs (AMD EPYC), summing to 2.9 min.", "BoltzTraP2, band interpolation and Boltzmann transport, 5 runs (10 atoms, 8 bands): from 4 s (56 irreducible k-points) to 31 s (1,989 irreducible k-points) on 4 vCPUs (AMD EPYC), summing to 49 s.", "Together these used 50 vCPU-minutes."]}}